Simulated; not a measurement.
{"formula": "ScRh2", "space_group": "Fd-3m", "property": "optical response and colour of a metal", "method": {"name": "r²SCAN", "program": "dft", "known_error": "In our tests on 21 metals, its reflectance near 633 nm missed the measured one by 4 percentage points in the median, but by 19 to 28 in copper, TiN and AuAl₂, and in an earlier test by 38 in VN."}, "notes": ["The spectrum is that of independent particles, without local fields or spin–orbit coupling. The free electrons' damping isn't calculated, but taken as 0.1 eV. The transitions between bands are smeared by 0.1 eV, and their lifetimes, which would smooth peaks and dips, are left out.", "A reflectance is a flat surface's at normal incidence, and the colour is that of its mirror reflection in daylight. They and ε are means over polarisations. The film is free-standing and has that mean ε, and the sunlight is AM1.5G. The sphere is far smaller than the wavelength, and a value for a range is a mean over photon energy.", "The lowest plasmon is taken as the first energy at which ε₁ rises through zero with an ε₂ under 2, or under 5 if that zero is sharp. The strongest peak of energy loss can lie far higher. Over 8 eV ε₁ often grazes zero, so the plasmon can be many eV wide, and another zero could have counted. Its energy hasn't been tested against measurement."], "values": {"unscreened_plasma_energy_of_free_electrons_eV": 3.62, "lowest_plasmon_eV": 9.49, "interband_onset_eV": null, "reflectance_percent": {"450 nm": 72, "550 nm": 73, "633 nm": 72, "650 nm": 72}, "permittivity_at_633_nm": {"ε1": -18, "ε2": 39}, "interband_ε2": {"0.5 eV": 85, "0.75 eV": 75, "1 eV": 63, "1.25 eV": 47, "1.5 eV": 49, "2 eV": 37, "3 eV": 10, "5 eV": 8.2}, "plasmonic_quality_−ε1/ε2_at_633_nm": 0.45, "colour_CIELAB": {"L*": 88, "a*": -3, "b*": 0, "C*": 3}, "sunlight_absorbed_by_an_opaque_piece_percent": 30, "daylight_through_a_10_nm_film_percent": 11, "absorption_of_a_small_sphere_in_water_um2_per_um3": {"400 to 700 nm": 11, "700 to 1350 nm": 2.7}, "mean_interband_ε2_from_800_to_2500_nm": 62}, "structure": {"origin_choice": 2, "cell": {"a": 7.296}, "sites": [["Sc", "8a", 0.125, 0.125, 0.125], ["Rh", "16d", 0.5, 0.5, 0.5]], "relaxed_in": "r²SCAN", "starting_structure": "a calculated one from the Open Quantum Materials Database"}, "ground_state": {"method": "r²SCAN", "program": "dft", "energy_above_hull_meV_per_atom": 55, "magnetic_order": "none"}, "notes_on_the_results": {"notes": ["The mean ε₁ first rises through zero at 0.55 eV, but with an ε₂ of 91 that is too damped to count as a plasmon. The lowest zero that is sharp, or has little loss, is the plasmon at 9.49 eV.", "The mean ε₂ of the transitions between bands is already over 1 at 0.3 eV, the lowest energy that is looked at, so no onset is given. A clear window, in which it stays under 1 just above the plasmon, is looked for only where the plasmon lies under 5 eV.", "The absorption of a small sphere of it in water has no strong, clear peak between 0.5 and 5 eV, but rises to 65 μm² per μm³ by 5 eV. The sphere's plasmon needs ε₁ near −3.5 and a small ε₂."]}, "run_times": {"this_property": ["r²SCAN single point with independent-particle optics (6 atoms, 9×9×9 k-mesh, 106 bands, k·p interpolation between the k-points): 36 s on 4 vCPUs (Intel Xeon)."]}}